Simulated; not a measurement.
{"material": "amorphous SiO₂/largely crystalline HfO₂ with an oxide layer of 75% Al and 25% Ho", "family": "dipole layers between amorphous silica and largely crystalline hafnia", "design": {"dopant": "Al", "codopant": "Ho", "share": 25}, "added_cations_1e14_per_cm2": {"Al": 5.44, "Ho": 1.81}, "method": "Learned potentials made this structure. NEP89 quenched the two films, and PET-MAD relaxed them, and then, with every mass set to 25 u, melted the middle of the stack at 5000 K, held it at 3200 K for 4.5 ps, cooled it to 1400 K in 9 ps and then to 100 K, and relaxed it. r²SCAN in our DFT code at 500 eV (PAW, Γ point, dipole correction) then relaxed it for up to 12 steps, towards 0.12 eV/Å. Atoms tagged 0 stayed where the potentials put them, and those tagged 2 moved as one body. The undoped stacks' and crystalline oxides' values were calculated beforehand in our DFT code, with the same PAW files. A threshold shift is the vacuum step of a blank, which is the same stack with a layer of HfO₂, less this stack's. The learned potential is poor for open 4f shells, so it melted Y in place of Ho, and only the DFT relaxation tells the two apart. There Ho is trivalent, with its 4f electrons held in the core, so their levels are left out of the gap.", "check_against_measurements": "This method missed its check: for six elements, differences between mean shifts were 0.32 V off, where 0.25 was allowed and predicting no change gives 0.44. That supports a large change's direction, and not its size. The other quantities are unchecked. Measured with Al alone, in other stacks: +40 mV for each 10¹⁴/cm² (Suarez-Segovia et al., IEEE Electron Device Letters), and +0.12 V for 0.56 nm of its oxide (Zheng et al., IEEE Transactions on Electron Devices, 2022). No measured shift was compared for Ho.", "limits": "There is no silicon channel, gate metal or fixed charge, and the layer was put at the interface by hand. The potentials have no explicit long-range electrostatics. PET-MAD's energies favour large dipoles more than r²SCAN's do, so it probably exaggerates differences between layers. The slab's free faces can set its gap. The melt's height is fixed by an assumed volume for each oxide, which the added thickness mostly repeats.", "note": "This is one small glass. Its step scatters from glass to glass by 0.6 to 1.2 V, depending on the layer, so only the mean of many is a prediction. A state's shares are as our DFT code divides it among the atoms, and another division would give other shares.", "caution": "Some of these results are doubtful; see the notes after them.", "zero_of_the_shifts": "The blank only adds HfO₂ to HfO₂, which should shift nothing, yet its vacuum step lies 0.26 ± 0.05 V from that of the stack with no layer, for an unknown cause. So the zero of these shifts is unsure by about that much, and those from the blank were mostly more negative than the measured ones.", "threshold_shift_of_all_cells_V": {"mean": 0.084, "standard_error": 0.072, "cells": 127, "mean_from_the_stack_with_no_layer": 0.348}, "r2SCAN": {"vacuum_step_hafnia_less_silica_eV": -1.047, "slab_gap_eV": 4.508, "highest_filled_state_shares": {"O": 0.96, "Si": 0.0, "Hf": 0.03, "Al": 0.0, "Ho": 0.0}, "lowest_empty_state_shares": {"O": 0.4, "Si": 0.0, "Hf": 0.6, "Al": 0.01, "Ho": 0.0}, "threshold_shift_V": 0.593, "largest_force_left_eV_per_angstrom": 0.097, "dopants": {"Al": {"effective_coordination_number": 4.08, "oxygen_bond_angstrom": 1.776, "share_of_its_oxygens_on_Si": 0.09, "share_of_its_oxygens_on_Hf": 0.86}, "Ho": {"effective_coordination_number": 4.66, "oxygen_bond_angstrom": 2.228, "share_of_its_oxygens_on_Si": 0.45, "share_of_its_oxygens_on_Hf": 0.64}}, "Si_O_Si_bridges": 44, "oxygens_on_one_Si": 8, "O_O_bonds": 0}, "structure_from_the_learned_potentials": {"cell_angstrom": [10.5, 10.5, 29.0], "elements": "O O Si Si Si O O O Si O O Si O O Si O Si O Si Si O O O O O Si O Si O O O O Si O Si Si O O Si O O O O Si O O O O O O Si O O Si O O O O O O Si O Si O Si Si O O O Si Si O O O O O O O Hf O O Hf O Hf O Hf Hf O Hf O Hf Hf O O Hf O O O Hf O O O O O O Hf O O Hf O O Hf O O Hf O Hf O Hf O Hf Hf Hf O Hf O Hf O O O Hf O O O O O O O O O Hf O O Hf Al Ho O Al O Al Ho O O O O O O Al O O Al O O Al", "tags": "11100011100110011011101000011110000000100010011110101111001111101011100022111121112122111221121122212221122111211111211112212211121212112211111211111111111111111111", "positions_angstrom": [[4.408, 2.376, 9.194], [10.372, 1.21, 9.477], [0.728, 6.081, 11.266], [5.177, 0.056, 7.004], [10.236, 8.836, 7.39], [8.065, 0.122, 8.703], [5.477, 2.298, 12.533], [1.958, 10.479, 10.658], [8.472, 9.326, 12.356], [1.141, 4.42, 7.784], [4.697, 5.555, 5.824], [4.012, 2.258, 13.162], [9.332, 1.712, 14.598], [2.021, 5.082, 5.419], [1.091, 3.98, 6.217], [1.656, 6.881, 12.303], [3.231, 10.311, 11.663], [6.965, 6.523, 6.967], [9.367, 10.45, 9.655], [4.689, 3.983, 9.365], [1.222, 6.235, 9.73], [5.476, 10.496, 8.567], [7.965, 6.612, 9.46], [4.266, 1.364, 6.605], [8.49, 2.088, 6.974], [3.159, 6.142, 5.949], [2.283, 10.496, 5.634], [5.243, 1.064, 9.712], [0.691, 4.502, 11.79], [1.835, 2.552, 10.392], [7.645, 8.247, 11.479], [9.384, 10.019, 6.594], [2.674, 8.983, 6.147], [4.204, 9.258, 6.725], [2.622, 1.268, 6.617], [8.585, 3.684, 6.631], [8.774, 4.814, 7.811], [2.877, 6.382, 7.537], [1.475, 1.165, 9.635], [6.706, 0.15, 6.398], [2.934, 7.616, 5.266], [1.292, 8.655, 6.979], [0.18, 7.027, 15.106], [8.154, 0.487, 7.125], [1.854, 2.555, 6.039], [9.714, 8.507, 13.036], [3.248, 4.71, 9.451], [3.203, 0.866, 12.905], [5.6, 4.129, 10.698], [9.471, 7.399, 7.197], [6.453, 2.895, 11.363], [7.084, 4.106, 6.04], [9.055, 10.343, 11.226], [1.601, 3.138, 11.867], [4.54, 0.186, 10.848], [3.366, 8.819, 12.243], [10.009, 3.853, 5.784], [5.543, 4.683, 8.187], [9.994, 9.598, 15.469], [9.711, 6.507, 11.324], [8.115, 6.728, 11.115], [3.434, 7.015, 14.289], [10.493, 8.455, 14.425], [2.164, 1.002, 8.177], [2.555, 7.849, 13.244], [2.068, 5.464, 8.6], [1.583, 8.875, 14.134], [6.596, 1.683, 10.288], [7.941, 3.205, 11.734], [8.352, 6.4, 7.83], [6.032, 5.204, 6.714], [10.206, 9.215, 8.971], [9.343, 3.408, 22.09], [1.837, 10.269, 21.471], [4.802, 3.68, 19.134], [8.976, 5.094, 14.726], [4.455, 4.323, 16.381], [7.068, 6.952, 18.45], [3.28, 8.669, 21.92], [10.111, 3.767, 17.843], [7.606, 4.04, 19.947], [6.017, 2.87, 15.818], [9.922, 8.752, 23.734], [5.867, 3.732, 20.95], [1.868, 1.674, 23.396], [3.049, 1.632, 21.733], [8.134, 0.303, 15.401], [4.983, 5.804, 20.867], [3.467, 6.817, 16.278], [4.097, 3.451, 21.886], [8.654, 1.49, 21.885], [0.605, 0.192, 19.688], [0.16, 8.186, 19.421], [6.778, 4.825, 22.63], [5.904, 0.169, 20.839], [5.548, 9.537, 19.026], [9.734, 7.102, 21.849], [7.18, 7.815, 23.661], [5.905, 6.689, 22.709], [9.788, 0.065, 18.194], [9.848, 10.244, 21.594], [1.473, 3.624, 21.596], [1.949, 8.72, 23.55], [6.691, 2.11, 21.741], [4.119, 2.545, 14.742], [0.594, 6.995, 23.31], [1.691, 6.884, 21.611], [2.063, 1.874, 19.939], [5.518, 7.517, 19.626], [2.237, 5.209, 19.747], [1.86, 5.1, 23.619], [5.324, 10.228, 17.022], [9.939, 2.087, 19.974], [6.847, 4.455, 17.319], [2.618, 3.302, 16.022], [2.058, 10.209, 18.531], [8.688, 5.312, 21.851], [2.061, 5.292, 16.258], [0.91, 3.644, 19.485], [7.38, 9.753, 17.082], [8.987, 7.056, 19.37], [2.991, 5.245, 21.91], [0.48, 3.457, 23.29], [4.495, 1.519, 17.371], [8.35, 8.612, 22.256], [9.864, 1.492, 23.578], [10.462, 5.306, 16.05], [9.888, 5.355, 20.078], [6.794, 3.866, 14.368], [7.347, 10.405, 22.254], [1.824, 7.134, 19.325], [9.884, 5.283, 23.631], [2.33, 3.107, 17.954], [5.364, 8.46, 21.472], [7.417, 6.866, 21.102], [4.573, 6.459, 18.024], [3.91, 6.836, 22.971], [4.276, 0.093, 22.158], [1.774, 1.301, 15.652], [8.14, 8.907, 19.96], [8.419, 2.822, 18.552], [3.412, 8.063, 19.984], [4.564, 1.494, 20.171], [0.656, 10.342, 23.184], [7.478, 6.125, 16.928], [1.666, 9.774, 16.556], [7.482, 5.863, 12.365], [3.692, 2.226, 18.809], [9.212, 6.316, 17.4], [8.155, 10.113, 18.65], [9.244, 3.53, 13.23], [6.76, 6.586, 15.426], [0.667, 2.189, 12.804], [6.114, 0.781, 15.396], [1.965, 7.556, 17.365], [0.76, 3.591, 15.049], [7.727, 2.068, 16.812], [0.562, 1.866, 14.567], [3.028, 3.432, 12.567], [7.746, 10.045, 13.589], [7.306, 5.574, 14.117], [3.961, 8.948, 16.371], [7.509, 1.044, 19.515], [5.18, 4.803, 17.902]]}, "structure_after_r2SCAN": {"cell_angstrom": [10.5, 10.5, 29.0], "elements": "O O Si Si Si O O O Si O O Si O O Si O Si O Si Si O O O O O Si O Si O O O O Si O Si Si O O Si O O O O Si O O O O O O Si O O Si O O O O O O Si O Si O Si Si O O O Si Si O O O O O O O Hf O O Hf O Hf O Hf Hf O Hf O Hf Hf O O Hf O O O Hf O O O O O O Hf O O Hf O O Hf O O Hf O Hf O Hf O Hf Hf Hf O Hf O Hf O O O Hf O O O O O O O O O Hf O O Hf Al Ho O Al O Al Ho O O O O O O Al O O Al O O Al", "tags": "11100011100110011011101000011110000000100010011110101111001111101011100022111121112122111221121122212221122111211111211112212211121212112211111211111111111111111111", "positions_angstrom": [[4.407, 2.431, 9.168], [10.377, 1.258, 9.351], [0.76, 6.277, 11.204], [5.177, 0.056, 7.004], [10.236, 8.836, 7.39], [8.065, 0.122, 8.703], [5.585, 2.414, 12.495], [1.979, 10.688, 10.7], [8.492, 9.526, 12.3], [1.141, 4.42, 7.784], [4.697, 5.555, 5.824], [4.098, 2.453, 13.076], [9.362, 2.132, 14.513], [2.021, 5.082, 5.419], [1.091, 3.98, 6.217], [1.681, 7.102, 12.221], [3.288, 10.504, 11.654], [6.965, 6.523, 6.967], [9.4, 10.498, 9.606], [4.684, 4.032, 9.374], [1.231, 6.333, 9.661], [5.476, 10.496, 8.567], [7.977, 6.695, 9.428], [4.266, 1.364, 6.605], [8.49, 2.088, 6.974], [3.159, 6.142, 5.949], [2.283, 10.496, 5.634], [5.294, 1.144, 9.66], [0.752, 4.712, 11.744], [1.735, 2.729, 10.273], [7.677, 8.444, 11.406], [9.384, 10.019, 6.594], [2.674, 8.983, 6.147], [4.204, 9.258, 6.725], [2.622, 1.268, 6.617], [8.585, 3.684, 6.631], [8.774, 4.814, 7.811], [2.877, 6.382, 7.537], [1.465, 1.282, 9.604], [6.706, 0.15, 6.398], [2.934, 7.616, 5.266], [1.292, 8.655, 6.979], [0.249, 7.414, 15.076], [8.154, 0.487, 7.125], [1.854, 2.555, 6.039], [9.714, 8.708, 12.997], [3.246, 4.758, 9.477], [3.303, 1.038, 12.916], [5.614, 4.212, 10.681], [9.471, 7.399, 7.197], [6.532, 3.003, 11.297], [7.084, 4.106, 6.04], [9.134, 10.506, 11.182], [1.633, 3.321, 11.759], [4.603, 0.345, 10.846], [3.447, 8.988, 12.136], [10.009, 3.853, 5.784], [5.543, 4.683, 8.187], [10.106, 10.018, 15.322], [9.747, 6.709, 11.274], [8.15, 6.92, 11.052], [3.491, 7.279, 14.185], [10.562, 8.802, 14.339], [2.164, 1.002, 8.177], [2.592, 8.077, 13.138], [2.068, 5.464, 8.6], [1.644, 9.167, 13.976], [6.649, 1.804, 10.194], [8.022, 3.341, 11.632], [8.352, 6.4, 7.83], [6.032, 5.204, 6.714], [10.206, 9.215, 8.971], [9.424, 3.92, 21.918], [1.918, 10.78, 21.299], [4.88, 4.169, 18.98], [9.057, 5.448, 14.602], [4.537, 4.747, 16.228], [7.133, 7.446, 18.285], [3.36, 9.181, 21.748], [10.19, 4.239, 17.677], [7.7, 4.542, 19.804], [6.072, 3.26, 15.706], [10.002, 9.264, 23.563], [5.959, 4.237, 20.798], [1.948, 2.186, 23.224], [3.129, 2.144, 21.561], [8.194, 0.683, 15.262], [5.065, 6.318, 20.702], [3.51, 7.225, 16.168], [4.178, 3.962, 21.714], [8.735, 2.001, 21.714], [0.669, 0.68, 19.505], [0.223, 8.733, 19.259], [6.859, 5.337, 22.459], [5.985, 0.674, 20.68], [5.609, 10.032, 18.859], [9.814, 7.614, 21.677], [7.261, 8.327, 23.489], [5.986, 7.201, 22.538], [9.836, 0.596, 18.025], [9.929, 10.756, 21.423], [1.553, 4.136, 21.425], [2.029, 9.232, 23.378], [6.765, 2.617, 21.6], [4.182, 2.919, 14.614], [0.675, 7.507, 23.138], [1.772, 7.396, 21.439], [2.151, 2.373, 19.776], [5.588, 8.012, 19.461], [2.321, 5.708, 19.568], [1.941, 5.611, 23.447], [5.371, 10.663, 16.86], [10.027, 2.598, 19.81], [6.944, 4.903, 17.192], [2.693, 3.719, 15.87], [2.12, 10.701, 18.35], [8.768, 5.824, 21.679], [2.114, 5.7, 16.147], [1.004, 4.136, 19.322], [7.444, 10.189, 16.949], [9.056, 7.574, 19.191], [3.072, 5.757, 21.739], [0.56, 3.969, 23.119], [4.586, 1.971, 17.227], [8.431, 9.124, 22.084], [9.944, 2.004, 23.406], [10.522, 5.665, 15.942], [9.991, 5.888, 19.896], [6.885, 4.193, 14.246], [7.428, 10.917, 22.082], [1.865, 7.629, 19.199], [9.965, 5.795, 23.459], [2.421, 3.578, 17.8], [5.445, 8.972, 21.301], [7.495, 7.377, 20.935], [4.665, 6.913, 17.861], [3.99, 7.347, 22.799], [4.356, 0.605, 21.986], [1.841, 1.705, 15.556], [8.198, 9.418, 19.792], [8.486, 3.31, 18.393], [3.473, 8.559, 19.815], [4.649, 1.995, 20.012], [0.736, 10.854, 23.012], [7.565, 6.578, 16.795], [1.771, 10.18, 16.398], [7.526, 6.048, 12.276], [3.781, 2.71, 18.65], [9.286, 6.769, 17.264], [8.216, 10.626, 18.493], [9.294, 3.88, 13.101], [6.849, 6.973, 15.281], [0.701, 2.424, 12.732], [6.182, 1.187, 15.246], [2.025, 8.003, 17.24], [0.844, 3.977, 14.894], [7.772, 2.486, 16.702], [0.599, 2.24, 14.497], [3.114, 3.558, 12.357], [7.786, 10.31, 13.508], [7.376, 5.895, 14.029], [4.0, 9.383, 16.215], [7.596, 1.549, 19.382], [5.268, 5.258, 17.731]]}, "notes_on_the_results": {"known_limit": "Where our DFT code holds a lanthanide's 4f shell in the core, it uses pslibrary's PAW files with an added f projector. That projector was set by agreement with VASP, so a repeat in VASP isn't wholly independent. "}, "run_times": ["melt and quench of 2 cells with the learned potential PET-MAD, 64 runs (164 atoms): 3,241 to 6,886 s each on 4 vCPUs (AMD EPYC, Intel Xeon).", "r²SCAN relaxation in our DFT code, 128 runs (164 atoms): 120 to 968 s each on 16 vCPUs (AMD EPYC, Intel Xeon).", "HSE06 single point in our DFT code, 4 runs (164 atoms): 566 to 756 s each on 16 vCPUs (AMD EPYC, Intel Xeon)."]}